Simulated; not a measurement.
{"formula": "Sr2AgCuS2F2", "space_group": "P-4m2", "property": "relaxed structure and formation energy", "method": {"name": "r²SCAN", "program": "dft", "known_error": "On compounds other than oxides and halides in our tests, it missed measured formation enthalpies by 0.06 eV per atom and volumes by 1.6% on average. Its competing phases and elements may have used any of our builds. Put on one zero, their energies agreed within 0.13 meV per atom in nine of ten, but about one magnetic run in fifty ended in another state."}, "notes": ["A learned potential took the relaxation's first steps, and DFT finished it. No distortion of lower symmetry was looked for, except any that an order of spins or orbitals brings, so the crystal may be unstable against one.", "The hull is built from a list of measured and predicted phases of these elements, in the same method. Most of those were relaxed by a learned potential and then loosely by DFT, which in a few left the potential's cell as it was.", "In our tests the cohesive energies of 22 transition metals missed by 0.4 eV per atom on average, and a compound carries its elements' errors in proportion.", "A label such as F1 counts that element's sites, in the structure's order.", "Our list of phases has no other structure of this formula, so none was compared.", "r²SCAN puts Cu's and Ag's filled d levels too high, so such a compound's gap is typically 0.6 to 1.1 eV too narrow, and can close."], "values": {"formation_energy_eV_per_atom": -2.254, "energy_above_hull_meV_per_atom": 34, "cohesive_energy_eV_per_atom": 4.51, "band_gap_eV": 1.69, "gap_is_direct": true, "least_direct_gap_eV": 1.69, "density_g_per_cm3": 5.21, "volume_Å3_per_atom": 17.88, "magnetic_order": "none", "dimensions_of_bonding": 3, "is_polar": false, "nearest_neighbours_Å": {"Sr–F": 2.47, "Ag–S": 2.56, "Cu–S": 2.56}, "neighbours": {"Ag": "4 S at 2.56 Å and 4 Cu at 2.83 Å [AgS₄ tetrahedron, angles 103 to 113°]", "Sr": "4 F at 2.47 Å and 4 S at 3.17 Å", "Cu": "4 S at 2.56 Å and 4 Ag at 2.83 Å [CuS₄ tetrahedron, angles 103 to 113°]", "S": "2 Ag at 2.56 Å, 2 Cu at 2.56 Å and 4 Sr at 3.17 Å", "F1": "4 Sr at 2.47 Å", "F2": "4 Sr at 2.47 Å"}, "shortest_distances_of_other_pairs_Å": {"Ag–Sr": 3.62, "Sr–Cu": 3.62}, "lowest_mixture_of_other_formulas": [{"formula": "SrAgSF", "space_group": "P4/nmm", "share_of_atoms": 0.5, "formation_energy_eV_per_atom": -2.269, "structure_is_from": "the Materials Project"}, {"formula": "SrCuSF", "space_group": "P4/nmm", "share_of_atoms": 0.5, "formation_energy_eV_per_atom": -2.306, "structure_is_from": "the Materials Project"}], "energy_above_that_mixture_meV_per_atom": 34}, "structure": {"cell": {"a": 4.007, "c": 8.908}, "sites": [["Ag", "1a", 0, 0, 0], ["Sr", "2g", 0, 0.5, 0.3386], ["Cu", "1b", 0.5, 0.5, 0], ["S", "2g", 0, 0.5, 0.8206], ["F", "1c", 0.5, 0.5, 0.5], ["F", "1d", 0, 0, 0.5]], "relaxed_in": "r²SCAN", "before_relaxation": {"source": "a calculated one from the Open Quantum Materials Database", "space_group": "P-4m2", "cell": {"a": 4.018, "c": 8.84}, "sites": [["Ag", "1a", 0, 0, 0], ["Sr", "2g", 0, 0.5, 0.3359], ["Cu", "1b", 0.5, 0.5, 0], ["S", "2g", 0, 0.5, 0.8195], ["F", "1c", 0.5, 0.5, 0.5], ["F", "1d", 0, 0, 0.5]]}}, "notes_on_the_results": {"notes": ["Through its 4 S, Ag shares edges with 4 Sr and 4 Cu, and corners with 4 Ag (Ag–S–Ag 103°) and 8 Sr. Through its 4 S and 4 F, Sr shares faces with 4 Sr, edges with 2 Ag, 4 Sr and 2 Cu, and corners with 4 Ag, 4 Sr and 4 Cu. Through its 4 S, Cu shares edges with 4 Ag and 4 Sr, and corners with 8 Sr and 4 Cu (Cu–S–Cu 103°).", "The formation energy is relative to fcc Ag, fcc Sr (ferromagnetic in r²SCAN, unlike the real metal; the moments lower that metal by about 8 meV per Sr atom), fcc Cu, orthorhombic S₈ and F₂ molecules.", "No moments survive from a start with parallel spins.", "The band gap is direct, at Γ."]}, "run_times": {"relaxation_and_ground_state": ["The learned potential PET-MAD, first guess at the structure, which DFT may not use (8 atoms): 15 s on 4 vCPUs (Intel Xeon).", "r²SCAN single point, 2 runs (8 atoms): 15 s (294 k-points) and 23 s (64 k-points, spin-polarised) on 4 vCPUs (AMD EPYC).", "r²SCAN relaxation (8 atoms, 64 k-points, 5 steps): 23 s on 4 vCPUs (AMD EPYC).", "r²SCAN single point with band energies, 2 runs (8 atoms, 64 k-points): 7 s (bands at 3 k-points) and 18 s (bands at 63 k-points) on 4 vCPUs (AMD EPYC).", "Together these used 6.7 vCPU-minutes."]}}